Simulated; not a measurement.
{"formula": "MgCo2Ga2", "space_group": "P4/mbm", "property": "plasma frequency and Fermi velocity", "method": {"name": "r²SCAN", "program": "The DFT code and BoltzTraP2 26.3.1", "known_error": "In our tests on 28 metals, its plasma frequencies missed the measured ones by 13% in the median and were mostly too high, most of all in the magnets Fe and FeSn, at 1.7 and 2.6 times the measured."}, "notes": ["BoltzTraP2 interpolated the bands from 627 irreducible k-points. The sums over the Fermi surface are at 300 K, without spin–orbit coupling. The plasma frequency is Drude's, unscreened. All electrons are taken to have one mean free path λ, which isn't calculated. Correlations that make electrons heavier are left out.", "These are the figures of the magnetic order that is given, and can change much with that order.", "The remaining notes are on the crystal's structure and ground state.", "r²SCAN puts the magnetic metals Cr, Fe and Co too low in energy beside many of their compounds, so one that has been made can seem unstable, most of all where that element is among its competing phases.", "r²SCAN can give a metal moments that are too large, or that the real one lacks, and can choose the wrong order."], "caution": "The crystal's structure or ground state is in some doubt; see the notes after the results.", "structure": {"cell": {"a": 6.974, "c": 2.787}, "sites": [["Mg", "2a", 0, 0, 0], ["Co", "4g", 0.1443, 0.6443, 0], ["Ga", "4h", 0.3478, 0.8478, 0.5]], "relaxed_in": "r²SCAN", "starting_structure": "a calculated one from the Alexandria database"}, "values": {"plasma_frequency_eV": 2.1, "rms_fermi_velocity_1e5_m_per_s": 2.69, "resistivity_times_mean_free_path_1e-16_ohm_m2": 33.7, "lowest_plasma_frequency_eV": 2.02, "highest_plasma_frequency_eV": 2.25, "resistivity_times_mean_free_path_along_best_axis_1e-16_ohm_m2": 27.6, "resistivity_times_mean_free_path_along_worst_axis_1e-16_ohm_m2": 37.9}, "ground_state": {"method": "r²SCAN", "program": "dft", "energy_above_hull_meV_per_atom": 97, "magnetic_order": "antiferromagnetic"}, "notes_on_the_results": {"notes": ["The plasma frequency is 2.02 eV in the ab plane and 2.25 along c, with a root mean square of 2.10. On their own k-mesh, these sums have 0.32 states per eV and atom at the Fermi level.", "The resistivity times λ is 37.9 × 10⁻¹⁶ Ω m² in the ab plane and 27.6 along c, with a harmonic mean of 33.7.", "The remaining notes are on the crystal's structure and ground state.", "Another structure of this formula, one from Alexandria in space group P4/mbm too but with its atoms arranged differently, lies 16 meV per atom below the crystal."]}, "run_times": {"this_property": ["r²SCAN single point with band energies, 5 runs (10 atoms, 600 k-points, spin-polarised): from 20 s (bands at 105 k-points) to 44 s (bands at 320 k-points) on 16 vCPUs, summing to 2.9 min.", "BoltzTraP2, band interpolation and Boltzmann transport, 3 runs (10 atoms, 12 bands): from 4 s (105 irreducible k-points) to 5 s (627 irreducible k-points) on 4 vCPUs (Intel Xeon), summing to 13 s.", "Together these used 47 vCPU-minutes."]}}